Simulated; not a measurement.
{"formula": "C12H17N3O2S", "space_group": "Pc", "property": "spin–orbit splittings at the band edges", "method": {"name": "r²SCAN with spin–orbit coupling", "program": "dft", "known_error": "In our tests on 11 semiconductors with no atom heavier than tellurium, r²SCAN's split-off energies were typically 5% under the measured ones (in Carrier and Wei, arXiv:cond-mat/0403409), while its gaps are usually too narrow, and its spin splittings have had only one test against measurement (Sakano et al., arXiv:1205.3005)."}, "notes": ["The bands, and so the gap, were made self-consistent with spin–orbit coupling, with no atom moved.", "Coordinates of k are in the reciprocal axes of the conventional cell.", "The remaining notes are on the crystal's structure and ground state.", "In a crystal of molecules, the gap in r²SCAN+rVV10 was typically 35 to 45% narrower than by G₀W₀ in our tests."], "structure": {"cell": {"a": 8.549, "b": 7.968, "c": 9.889, "beta": 103.14}, "sites": [["C", "2a", 0, -0.0022, 0], ["C", "2a", 0.0438, 0.3131, 0.4863], ["C", "2a", 0.0483, 0.1631, 0.9849], ["C", "2a", 0.0884, 0.1365, 0.4651], ["C", "2a", 0.1268, 0.3977, 0.6169], ["C", "2a", 0.1848, 0.192, 0.9352], ["C", "2a", 0.2221, 0.1033, 0.409], ["C", "2a", 0.2716, 0.0609, 0.8949], ["C", "2a", 0.4152, 0.2147, 0.2941], ["C", "2a", 0.5853, 0.1827, 0.6768], ["C", "2a", 0.6244, 0.3395, 0.6046], ["C", "2a", 0.7509, 0.3891, 0.1822], ["H", "2a", 0.0949, 0.5299, 0.618], ["H", "2a", 0.0936, 0.3348, 0.7045], ["H", "2a", 0.2571, 0.385, 0.632], ["H", "2a", 0.2255, 0.32, 0.9278], ["H", "2a", 0.3765, 0.0865, 0.8549], ["H", "2a", 0.3645, 0.1471, 0.1981], ["H", "2a", 0.4531, 0.3393, 0.2699], ["H", "2a", 0.5188, 0.1461, 0.3543], ["H", "2a", 0.5153, 0.4064, 0.5541], ["H", "2a", 0.5197, 0.093, 0.6015], ["H", "2a", 0.5119, 0.2145, 0.75], ["H", "2a", 0.6891, 0.308, 0.5245], ["H", "2a", 0.6948, 0.1211, 0.7338], ["H", "2a", 0.783, 0.4031, 0.7981], ["H", "2a", 0.8034, 0.0635, 0.0504], ["H", "2a", 0.8847, 0.1864, 0.2702], ["H", "2a", 0.9778, 0.2657, 0.0113], ["O", "2a", 0.296, 0.241, 0.3724], ["O", "2a", 0.8685, 0.0397, 0.5487], ["N", "2a", 0.7236, 0.4506, 0.7053], ["N", "2a", 0.86, 0.3094, 0.2828], ["N", "2a", 0.9367, 0.3945, 0.3988], ["S", "2a", 0.6564, 0.2828, 0.0384]], "relaxed_in": "r²SCAN+rVV10", "starting_structure": "a measured one from the Crystallography Open Database"}, "values": {"r²SCAN_gap_without_the_coupling_eV": 3.62, "r²SCAN_gap_with_the_coupling_eV": 3.62, "valence_top_at": "near k = (0.37, 0.5, −0.12)", "conduction_bottom_at": "zone-boundary point k = (0.5, 0.5, 0)", "valence_spin_splitting_meV": 0, "conduction_spin_splitting_meV": 0, "conduction_spin_splitting_coefficient_α_eV_Å": "under 0.05"}, "ground_state": {"method": "r²SCAN+rVV10", "program": "dft", "energy_above_hull_meV_per_atom": 205, "magnetic_order": "none"}, "notes_on_the_results": {"notes": ["Without the coupling, neither edge is a threefold level that lies clear of the other bands, so no split-off energy is given.", "Spins at the valence edge: the band's two branches lie within 1 meV of each other. The edge lies 0.138 Å⁻¹ from the zone-boundary point k = (0.5, 0.5, 0), where time reversal makes them meet, and 2.5 meV higher than the band there. That is more than the splitting, so the edge has been moved by something else, and no linear coefficient describes it.", "Spins at the conduction edge: the band's two branches lie within 1 meV of each other. Near the zone-boundary point k = (0.5, 0.5, 0) they have no splitting that is linear in k, or one with a coefficient under 0.05 eV Å.", "The remaining notes are on the crystal's structure and ground state.", "Its volume ends 6% smaller than in the measured structure from which it began. The calculation leaves out thermal and zero-point expansion."]}, "run_times": {"this_property": ["r²SCAN single point, 2 runs (70 atoms): 12 s (18 k-points) and 45 s (60 k-points) on 16 vCPUs (Intel Xeon).", "r²SCAN single point with band energies, 3 runs (70 atoms, 18 k-points): from 11 s (bands at 11 k-points) to 30 s (bands at 70 k-points) on 16 vCPUs (AMD EPYC), summing to 60 s.", "r²SCAN+SOC single point with band energies (70 atoms, 18 k-points, with a search for the band edges over many further k-points): 96 s on 16 vCPUs (AMD EPYC).", "Together these used 57 vCPU-minutes."]}}